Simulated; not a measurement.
{"formula": "Hf3Rh2Au3", "space_group": "P-62m", "property": "Bader charges", "method": {"name": "r²SCAN, with Bader's analysis of the density", "program": "our DFT code", "known_error": "In our tests on over 100 crystals, our DFT code's and VASP's mean charges of an element differed by 0.01 e in the median, and by about 0.3 e at most, in perchlorates, where our DFT code's match a calculation with all the electrons."}, "notes": ["A Bader charge is not an oxidation state: in a salt it's usually smaller, and in an alloy it also counts how the atoms share the space.", "Our own script averages the atoms' charges, and gives any maximum of the density on a bond between two like atoms of a non-metal or metalloid to those atoms.", "Electrons between the atoms, as in an electride, count as an atom's unless the density has a maximum there.", "The values leave out spin–orbit coupling."], "values": {"mean_charges_e": {"Hf": 1.79, "Rh": -1.35, "Au": -0.89}, "mean_basin_volumes_Å3": {"Hf": 13.0, "Rh": 19.3, "Au": 22.2}}, "structure": {"cell": {"a": 7.194, "c": 3.222}, "sites": [["Hf", "3f", 0.4121, 0, 0], ["Rh", "2d", "1/3", "2/3", 0.5], ["Au", "3g", 0.7707, 0, 0.5]], "relaxed_in": "r²SCAN", "starting_structure": "a calculated one from the Alexandria database"}, "ground_state": {"method": "r²SCAN", "program": "our DFT code", "energy_above_hull_meV_per_atom": 34, "magnetic_order": "none"}, "run_times": {"this_property": ["Our DFT code, r²SCAN single point with Bader charges (8 atoms, 735 k-points): 38 s on 4 vCPUs (AMD EPYC)."]}}